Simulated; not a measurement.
{"material": "amorphous Ga₁₆Se₈₄", "family": "infrared chalcogenide glasses", "design": {"base": "Se", "second": "Ga", "second_percent": 16, "third": null, "third_percent": 0, "fourth": null, "fourth_percent": 0}, "nominal_atomic_percent": {"Ga": 16.0, "Se": 84.0}, "method": "One cell of this glass. A learned potential (a NEP) made a melt of about 100 atoms at 1400 K. The DFT code then cooled it on r²SCAN+rVV10's own forces, from 1200 to 300 K at 14 K/ps under 0.3 GPa, at Γ, with large-core PAW datasets, a cutoff of 300 eV, a smearing of 0.15 eV, steps of 10 fs and a loose convergence of the electrons. It then relaxed the atoms and the volume at 0 K, with its usual datasets. One cell's values scatter about the glass's. The load was chosen to bring six trial glasses near their measured densities when a learned potential cooled them. So fast a quench leaves more disorder than a real glass has, and the composition may really crystallise or unmix. The DFT code calculated the cells in r²SCAN+rVV10 at Γ, without spin. A cell counts as relaxed if no force is over 0.15 eV/Å. A learned potential proposes how the ions follow a strain or a field, and directions in which it slides are pinned. That can leave one cell's modulus a fifth too high. The moduli are Voigt's averages, an upper bound. Neighbours are counted within 0.4 Å of the sum of their covalent radii but not across four-membered rings, and their means are over the atoms. The mean bond length averages each kind of bond's median. The formation energy is from the elements' crystals, in the same build and at the same cutoff but on their own k-meshes, with no correction. The electrons' responses are plain r²SCAN's. ε∞ and the Born charges are by perturbation theory, on a shifted 2×2×2 mesh. The spectrum is the DFT code's, of independent electrons on a 2×2×2 mesh, with the empty bands raised by HSE06's shift. Tauc's line is fitted where α is 100,000 to 400,000 per cm. The index is at 1550 nm, from that spectrum alone. The index leaves out the defects' absorption, below the Tauc gap or under 0.25 eV in r²SCAN. From that cut up to the foot of the range of Tauc's fit, or to 0.2 eV above the cut if that is higher, ε₂ is capped by a curve of Tauc's form, (1 − cut/E)², which is scaled to meet the spectrum there, so that ε₂ falls to zero with no step. That shape is a choice. The cut, and the share of ε₂ that the cap keeps, are the whole glass's. A nearly gapless cell's index can be a fifth from the others'. In plain r²SCAN this cell's gap is 1.08 eV at Γ, but 1.02 eV on the spectrum's mesh, so a gap at Γ overstates its band gap.", "check_against_measurements": "None of these values has been checked against measurements.", "atoms_in_the_cell": {"Ga": 16, "Se": 84}, "density_g_per_cm3": 4.377, "youngs_modulus_gpa": null, "mean_coordination": 2.5, "mean_bond_length_angstrom": 2.401, "formation_energy_ev_per_atom": -0.169, "static_dielectric_constant": 10.788, "refractive_index": 2.673, "tauc_gap_ev": 1.354, "bulk_modulus_gpa": null, "shear_modulus_gpa": null, "electronic_dielectric_constant": 7.236, "hse06_gap_between_levels_at_gamma_ev": 1.592, "failures": [], "structure_relaxed_by_dft": {"cubic_cell_side_angstrom": 14.326, "positions_angstrom": {"Ga": [[13.321, 7.362, 0.221], [12.91, 6.081, 11.14], [12.388, 6.72, 4.024], [5.201, 12.968, 11.016], [14.074, 9.549, 11.147], [1.876, 10.73, 7.984], [9.31, 6.319, 6.827], [6.561, 4.927, 7.365], [10.567, 11.144, 11.985], [1.922, 13.16, 10.115], [14.105, 9.063, 3.216], [12.235, 12.967, 9.756], [13.118, 11.12, 0.184], [3.489, 4.581, 7.87], [0.501, 13.384, 7.229], [4.352, 5.517, 4.26]], "Se": [[1.12, 2.496, 0.092], [8.943, 1.995, 0.427], [11.107, 0.631, 3.254], [13.098, 4.477, 3.714], [9.244, 12.687, 8.226], [9.111, 11.064, 3.191], [13.437, 2.31, 12.214], [8.46, 7.872, 1.142], [5.584, 1.941, 9.17], [7.296, 13.969, 5.219], [11.147, 2.604, 11.511], [8.46, 9.487, 9.383], [14.06, 13.036, 13.419], [3.462, 8.923, 5.169], [5.424, 8.235, 12.804], [0.041, 7.502, 9.987], [8.708, 4.048, 7.031], [0.65, 6.101, 1.458], [1.165, 12.903, 2.251], [13.599, 11.412, 2.647], [8.49, 13.89, 10.136], [4.987, 10.708, 10.068], [10.7, 9.273, 5.716], [3.472, 7.732, 11.598], [7.178, 5.394, 12.509], [3.84, 4.41, 2.235], [4.405, 11.774, 13.909], [5.166, 11.917, 3.064], [14.216, 14.313, 9.483], [6.633, 10.909, 8.472], [6.15, 13.97, 8.928], [10.195, 2.24, 4.843], [9.108, 0.313, 2.161], [11.798, 6.209, 13.185], [7.039, 7.419, 7.084], [1.763, 10.733, 10.486], [1.808, 6.153, 7.167], [6.401, 12.763, 13.116], [9.942, 3.853, 1.417], [3.581, 9.078, 7.439], [13.634, 1.725, 1.374], [7.153, 6.096, 2.193], [0.149, 4.104, 11.02], [5.633, 12.311, 5.345], [12.049, 8.248, 2.099], [12.484, 0.287, 14.19], [12.125, 3.359, 5.568], [7.524, 9.889, 1.925], [2.408, 2.637, 8.756], [11.075, 7.127, 8.214], [6.137, 2.032, 11.469], [3.27, 14.216, 11.691], [8.736, 4.435, 3.341], [2.879, 13.0, 7.856], [8.478, 9.901, 11.649], [2.933, 1.26, 1.059], [5.336, 5.092, 9.385], [1.734, 8.089, 2.145], [10.789, 5.48, 9.874], [13.659, 8.191, 5.396], [14.124, 11.127, 6.951], [7.008, 7.433, 9.482], [5.897, 7.344, 3.841], [12.082, 10.537, 10.155], [5.731, 1.043, 4.085], [11.147, 3.083, 9.283], [0.222, 3.501, 8.718], [2.248, 6.625, 4.949], [8.03, 3.352, 11.533], [5.597, 4.467, 13.936], [10.809, 10.704, 14.294], [9.985, 7.213, 4.663], [11.256, 13.744, 7.715], [4.789, 9.548, 0.291], [3.651, 4.191, 12.61], [10.664, 13.527, 11.551], [0.183, 9.317, 13.557], [5.656, 14.115, 2.151], [2.007, 13.468, 4.319], [2.502, 6.181, 13.074], [2.95, 2.373, 3.106], [4.891, 3.875, 5.94], [8.671, 10.461, 5.423], [0.37, 0.539, 5.36]]}}, "notes_on_the_results": {"why_null": "Values of youngs_modulus_gpa, bulk_modulus_gpa and shear_modulus_gpa that aren't known to be sound are left out."}, "run_times": ["melt and quench on a learned NEP in LAMMPS, and an anneal on PET-MAD-S 1.6, of which only 4 hot melts are used here, 6 runs (100 atoms): 830 to 1,486 s each on 4 vCPUs (AMD EPYC).", "r²SCAN+rVV10 dynamics in the DFT code, for one of a quench's four stages, 16 runs (100 atoms): 182 to 244 s each on one H100.", "r²SCAN+rVV10 relaxation, 4 runs (100 atoms): 101 to 366 s each on 8 vCPUs (AMD EPYC).", "r²SCAN optical spectrum and HSE06 levels in the DFT code, 4 runs (100 atoms): 114 to 312 s each on 16 vCPUs (AMD EPYC, Intel Xeon).", "r²SCAN+rVV10 elastic constants in the DFT code, with the ions' moves proposed by the learned potential PET-MAD-S 1.6, 4 runs (100 atoms): 189 to 558 s each on 16 vCPUs (AMD EPYC, Intel Xeon).", "r²SCAN response to a field in the DFT code, 2 runs (100 atoms): 23 s each on one H100.", "r²SCAN+rVV10 force constants in the DFT code, along moves proposed by the learned potential PET-MAD-S 1.6, 2 runs (100 atoms): 153 to 173 s each on 16 vCPUs (AMD EPYC)."]}